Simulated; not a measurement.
{"formula": "Ni4PtAl", "space_group": "C2/m", "property": "magnetic ground state among collinear orders", "method": {"name": "r²SCAN", "program": "dft", "known_error": "On metals of V to Ni other than oxides and halides in our tests, it told rightly whether a magnet has a net moment or is an antiferromagnet in 82 of 96, made strong magnets' net moments 14% too large on average, and gave moments to 13 of 22 that have no magnetic order. Its competing phases and elements may have used any of our builds. Put on one zero, their energies agreed within 0.13 meV per atom in nine of ten, but about one magnetic run in fifty ended in another state."}, "notes": ["The moments are spins alone, and a site's is that within a sphere whose radius is about 0.4 of its atom's shortest bond.", "A label such as Ni1 counts that element's sites, in the structure's order.", "The values with spin–orbit coupling rest on a further run, with no atom moved and the spins started along c. All the others leave it out.", "Moments that are too large can reverse the polarisation's sign, as they do in iron.", "In our tests r²SCAN made most magnetic metals' net moments too large, a few by over half. A weak moment can be several times too large, and even a large one may not be real."], "caution": "Some of these results are doubtful; see the notes after them.", "values": {"magnetic_order": "ferromagnetic", "kind_of_order_is_decided_in_this_method": true, "net_moment_μB_per_formula_unit": 2.31, "magnetisation_T": 0.38, "site_moments_μB": {"Ni1": 0.63, "Ni2": 0.76, "Ni3": 0.54, "Pt": 0.12}, "spin_polarisation_at_fermi_level_percent": -66, "with_spin_orbit": {"sizes_of_spin_moments_μB": {"Ni": {"from": 0.54, "to": 0.76}}, "net_spin_moment_μB_per_formula_unit": 2.31}, "without_it_on_the_same_k_points": {"sizes_of_spin_moments_μB": {"Ni": {"from": 0.55, "to": 0.77}}, "net_spin_moment_μB_per_formula_unit": 2.34}, "list_of_orders": [{"order": "parallel spins", "energy_meV_per_magnetic_atom": 0}, {"order": "spins opposed in none of the Ni1–Ni3 pairs at 2.48 Å, none of the Ni2–Ni3 pairs at 2.50 Å, none of the Ni1–Ni1 pairs at 2.50 Å and all of the Ni3–Ni3 pairs at 2.64 Å", "energy_meV_per_magnetic_atom": 12.5}, {"order": "spins opposed in half of the Ni1–Ni3 pairs at 2.48 Å, none of the Ni2–Ni3 pairs at 2.50 Å, none of the Ni1–Ni1 pairs at 2.50 Å and none of the Ni3–Ni3 pairs at 2.64 Å (0.2 to 0.7 μB on Ni)", "energy_meV_per_magnetic_atom": 31}, {"order": "spins opposed in all of the Ni1–Ni3 pairs at 2.48 Å, all of the Ni2–Ni3 pairs at 2.50 Å, none of the Ni1–Ni1 pairs at 2.50 Å and none of the Ni3–Ni3 pairs at 2.64 Å (0.3 μB on Ni)", "energy_meV_per_magnetic_atom": 40}]}, "structure": {"cell": {"a": 8.91, "b": 5.081, "c": 6.424, "beta": 103.6}, "sites": [["Ni", "4g", 0, 0.2458, 0], ["Ni", "4i", 0.2476, 0, 0.0032], ["Ni", "8j", 0.1091, 0.2489, 0.6787], ["Pt", "4i", 0.3572, 0, 0.6629], ["Al", "4i", 0.136, 0, 0.3314]], "relaxed_in": "r²SCAN", "starting_structure": "a calculated one from the Alexandria database"}, "ground_state": {"method": "r²SCAN", "program": "dft", "energy_above_hull_meV_per_atom": 65}, "notes_on_the_results": {"notes": ["By their coarse meshes of k-points, the list's energies can be several meV off.", "The polarisation is averaged over about 0.1 eV, and is negative since it favours the minority spin.", "This is the lowest state found from 19 collinear starts. The list's distances and energies, per Ni, are from rougher runs with fewer k-points, on the structure relaxed from parallel spins. With the two compared states relaxed and with the full k-points, the best other state lies 12.0 meV per Ni higher. The list leaves out further states, from +39 up."]}}